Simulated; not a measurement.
{"step": "Al(Me-amd)* → Al* + Me-amd*", "abbreviations": {"Me-amd": "N,N'-dimethylacetamidinate, C4H9N2"}, "face": "NiAl(110)", "about": "Part of a network of reactions for the thermal atomic layer deposition of NiAl on itself. The slab was cut from the crystal at rev-vdW-DF2's lattice (a = 2.881 Å), and is 6.2 Å thick, with its lowest 50% of atoms held and Al and Ni outermost. In rev-vdW-DF2 it had the lowest surface energy of 8 endings of 5 low-index faces that aren't polar, each in its smallest cell, at chemical potentials midway between those of the film's equilibria with its two neighbouring solids. In rev-vdW-DF2's tests of this slab with Cl, CO and an adatom, a finer k-mesh than the energies' moved an energy of adsorption by up to 0.02 eV (1.2%), a wider cell (where the site was the same) by 0.01 eV (1.1%), and more held layers by 0.04 eV (2.9%), where the percentages are of those energies' mean size.", "method": "Plane-wave PAW DFT in our DFT code. rev-vdW-DF2 made the structures and vibrations, from starts that learned potentials proposed, and r²SCAN+rVV10, optB88-vdW and RPBE are single points on those structures. optB88-vdW is close kin to rev-vdW-DF2, so their agreement shows little, and RPBE has no dispersion, so it binds large fragments too weakly. A star marks what is adsorbed. Each fragment is alone in its cell on a clean face, where a film that grows is crowded and rough. Energies are electronic, with no zero-point energy unless they say so. The slab is Al32Ni32, with its lowest 32 atoms held, in a cell of 0.94 nm² by 25 Å, with a dipole correction. Its k-mesh is 2×2 shifted for structures and 3×3 for energies, which are extrapolated from a Gaussian smearing of 0.2 eV. Each energy had a search for lower electronic states. rev-vdW-DF2's also tested for a magnet, and the other methods have spin only where it found one. Wavenumbers are with the slab held still, so by the reduced mass the stretch of a bond to one of its atoms is too low, by up to about half where that atom is much the lighter. Reactants and products are each at their lowest found, and apart, from runs that aren't among those timed here. Atoms count as bonded within 1.22 times the sum of their covalent radii plus 0.1 Å, and hollows of different stacking aren't told apart.", "search": "The learned potential PET-MAD began 32 scans, and refined the lowest, which it also tried at 24 other places. Another learned potential climbed from 32 copies of the lowest tops. DFT tried 2 of the lowest paths, and a lower one may exist. Moves between sites and conformers are taken to be faster than the step. One calculator jumped between all these structures, which is the likely cause of any warning on its trajectory's energy.", "known_errors": ["Against 15 barriers of small molecules on Ru, Rh, Ir and NiAl, derived from measurements (three are those of functionals that match molecular beams, one of them RPBE), the mean absolute error was 0.41 eV (46% of the mean size) in rev-vdW-DF2, 0.50 (55%) in r²SCAN+rVV10, 0.35 (39%) in optB88-vdW and 0.16 (18%) in RPBE. On average rev-vdW-DF2 put the 7 from the gas 0.56 eV (77%) too low, the 5 splittings on the surface 0.29 eV (31%) too low and the 3 recombinations 0.28 eV (22%) too high. In rev-vdW-DF2, 29 differences between them of over 0.2 eV (0.87 on average) were 58% off, and 86% had the right sign. So rev-vdW-DF2 missed our pass mark (0.2 eV and 25%, with differences under 50% off and 85% right in sign). RPBE met it. Trends between faces are barely tested. No measured case had a halogen, a precursor or a large ligand, or was on Mo or a silicide.", "In all 26 whole reactions that were checked against tabulated enthalpies (of metal halides, carbonyls and RuO₄), all four methods put the way from the gaseous precursor to the film too far uphill, by a mean 1.6 to 1.9 eV a molecule (47% to 57% of the mean size). Their spread doesn't show this error, and how it's shared among the steps is unknown.", "A random 162 steps were searched again on PET-MAD alone, about three times as hard and from another seed. In rev-vdW-DF2 its top was over 0.1 eV lower (about 14% of a typical barrier) in 24, and that much higher in 11. Only 10 of the lower ones were converged saddles that lead to the products, and those were at most 0.5 eV lower.", "As a test of the program alone, VASP made r²SCAN+rVV10 single points on the same structures for 1099 steps of smaller fragments without spin. Its barriers differed from our DFT code's by a mean 0.004 eV (0.6% of their mean size), and by at most 0.03."], "outcome": "The top is a saddle that was converged on DFT's forces, with a negative curvature along its mode. DFT relaxations from its two sides gave the structures before and after it. Those could stop at 0.05 eV/Å, so either may be a shelf and no true minimum. It's the highest point of a path of several stages, not all of which DFT followed.", "top_above_the_reactants_eV": {"rev-vdW-DF2": 1.22, "r²SCAN+rVV10": 1.43, "optB88-vdW": 1.21, "RPBE": 2.05, "range": "0.84 eV, 57% of their mean size (0.22 eV without RPBE)"}, "reaction_energy_eV": {"rev-vdW-DF2": 1.05, "r²SCAN+rVV10": 1.29, "optB88-vdW": 1.0, "RPBE": 1.62, "range": "0.62 eV, 50% of their mean size (0.29 eV without RPBE)", "signs": "agree"}, "rates": {"about": "By transition-state theory, at kT/h over the highest in free energy of the top and the two sides, with no tunnelling, diffusion or count of equivalent paths. Where two fragments meet, a constant is per site, and is to be multiplied by both coverages. The adsorbate's atoms vibrate harmonically on a rigid slab, with imaginary modes and those under 50 cm⁻¹ raised to that, which understates the entropy of what is loosely bound.", "°C": [200, 300, 400], "forward": {"rev-vdW-DF2_zero_point_change_to_the_top_eV": 0.0, "rev-vdW-DF2_prefactor_over_the_top_at_300_°C_per_s": "3.4e+10", "log10_rate_constant_per_s": {"rev-vdW-DF2": [-2.4, -0.2, 1.4], "r²SCAN+rVV10": [-4.6, -2.0, -0.2], "optB88-vdW": [-2.3, -0.1, 1.5], "RPBE": [-11.2, -7.5, -4.8], "range": [8.9, 7.4, 6.3], "range_without_RPBE": [2.3, 1.9, 1.7]}}, "backward": {"rev-vdW-DF2_zero_point_change_to_the_top_eV": -0.01, "rev-vdW-DF2_prefactor_over_the_top_at_300_°C_per_s": "7.4e+11", "log10_rate_constant_per_s": {"rev-vdW-DF2": [10.2, 10.5, 10.7], "r²SCAN+rVV10": [10.5, 10.7, 10.9], "optB88-vdW": [9.8, 10.1, 10.4], "RPBE": [7.4, 8.2, 8.7], "range": [3.1, 2.5, 2.2], "range_without_RPBE": [0.7, 0.6, 0.5]}}}, "in_rev-vdW-DF2": {"apart": {"Al(Me-amd)*": "Al to 2 Al and 2 Ni", "Al*": "Al to 2 Al and 2 Ni", "Me-amd*": "N to 1 Al (×2)"}, "along_the_path": {"before": {"eV_against_the_top_on_the_structures_mesh": -0.55, "parting_Al1–N6_Å": 1.89, "bonded": "Al to 2 Al and 2 Ni; N to 1 Al"}, "top": {"eV_against_the_top_on_the_structures_mesh": 0.0, "parting_Al1–N6_Å": 3.3, "bonded": "Al to 2 Al and 2 Ni; N to 1 Al (×2)"}, "after": {"eV_against_the_top_on_the_structures_mesh": 0.0, "parting_Al1–N6_Å": 3.39, "bonded": "Al to 2 Al and 2 Ni; N to 1 Al and 1 Ni; N to 1 Al"}}, "at_the_top": {"bonds_to_the_slab_Å": {"Al1–Ni(s)": [2.38, 2.45], "Al1–Al(s)": [2.77, 2.9], "N6–Al(s)": [2.08], "N12–Al(s)": [1.96]}, "own_bonds_Å": {"C2–N6": 1.47, "N6–C7": 1.37, "C7–C8": 1.5, "C7–N12": 1.32, "N12–C13": 1.46}, "bader_charge_e": -0.28, "bader_charges_e": {"Al1": 0.62, "C2": 0.3, "N6": -1.29, "C7": 0.99, "C8": 0.01, "N12": -1.36, "C13": 0.31}, "work_function_eV": {"clean": 4.89, "with_it": 3.56}, "d_band_centre_of_the_bonded_atoms_when_clean_eV": -1.53, "largest_move_of_a_slab_atom_Å": 0.15, "wavenumbers_cm-1": "53 66 94 107 109 124 147 190 199 216 224 238 280 319 365 425 519 539 601 805 947 998 1019 1074 1085 1094 1127 1139 1323 1355 1375 1396 1401 1414 1427 1430 1446 1453 1527 2849 2898 2923 2950 2957 2966 2982 3002 3083", "structure_Å": "Al1 0.00 0.00 1.87; C2 -3.00 2.56 2.57; H3 -2.25 2.56 3.37; H4 -3.99 2.83 2.99; H5 -2.72 3.36 1.86; N6 -3.04 1.28 1.85; C7 -3.32 0.19 2.62; C8 -3.53 0.38 4.10; H9 -3.83 -0.56 4.59; H10 -4.33 1.12 4.27; H11 -2.62 0.76 4.59; N12 -3.41 -1.00 2.06; C13 -3.50 -2.20 2.89; H14 -3.30 -3.08 2.25; H15 -2.75 -2.20 3.69; H16 -4.51 -2.33 3.32; Al(s) 1.57 -1.18 -0.08; Al(s) -1.91 1.27 0.10; Ni(s) -0.91 -1.07 -0.14; Ni(s) 0.63 1.23 -0.08; Al(s) -3.48 -1.19 0.11"}}, "doubts": ["Some of these results are doubtful; see the notes after them."], "notes_on_the_results": {"doubts": ["On a rigid slab the saddle has no imaginary mode, so its lowest one is left out of the rates."]}, "run_times": ["a search for a fragment's poses with the learned potential PET-MAD (80 atoms): 797 s on 16 vCPUs (AMD EPYC).", "a search for a step's saddles with the learned potential PET-MAD (80 atoms): 2,756 s on 16 vCPUs (AMD EPYC).", "rev-vdW-DF2 search for a saddle and its ends in our DFT code, with the learned potential PET-MAD choosing the steps, 2 runs (80 atoms): 520 to 543 s each on 16 vCPUs (AMD EPYC).", "rev-vdW-DF2 relaxation of a slab in our DFT code (64 atoms): 23 s on 16 vCPUs (AMD EPYC).", "rev-vdW-DF2 single point on a slab in our DFT code, with a search for lower electronic states, 3 runs (64 to 80 atoms): 12 to 240 s each on 16 vCPUs (AMD EPYC).", "r²SCAN+rVV10 single point on a slab in our DFT code, with a search for lower electronic states, 2 runs (64 to 80 atoms): 68 to 127 s each on 16 vCPUs (AMD EPYC).", "optB88-vdW single point on a slab in our DFT code, with a search for lower electronic states, 2 runs (64 to 80 atoms): 25 to 64 s each on 16 vCPUs (AMD EPYC).", "RPBE single point on a slab in our DFT code, with a search for lower electronic states, 2 runs (64 to 80 atoms): 17 to 41 s each on 16 vCPUs (AMD EPYC).", "searches for saddles and their ends with a learned potential, and not DFT (80 atoms): 21 s on one shared H100.", "rev-vdW-DF2 force constants of an adsorbate by finite differences in our DFT code, 3 runs (80 atoms): 307 to 466 s each on 16 vCPUs (AMD EPYC)."]}